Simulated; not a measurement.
{"series": "recombinative desorption, as the crystal changes (reaction: H* + H* → H₂(g); face: (001)-2×1; cover of the other sites: none; strain: that of growth on Si; at neighbouring atoms of two dimers in one row (Ge–H and Ge–H))", "what_changes": "the crystal", "about": "These values are gathered from the members' own records, and the series may have further members that aren't given here. A pair of members is compared in the methods that have both. The methods disagree on it if two put it in opposite orders, each by more than any stated margin, and it's otherwise too close to tell if one is within that margin. Signs are counted likewise. A percentage is null where the mean size is within the margin. Agreement between methods doesn't show that they're right.", "quantities": [{"quantity": "the barrier from the lowest earlier minimum on the surface to the saddle, in eV", "methods_and_checks": ["Plane-wave PAW DFT on slabs in the DFT code, with no zero-point terms. A learned potential proposed the structures, r²SCAN+rVV10 converged them, and any other method is a single point on those. This sort of step missed our check against measurements. Against 6 measured barriers to the desorption of H₂ from Si, Ge and diamond, and of HCl and HBr from Ge, with zero-point terms added and the lowest of our mechanisms for each, r²SCAN+rVV10 was off by 0.33 eV on average (15% of their mean size), and too high in 4. On the same structures the error was 0.34 eV (15%) in HSE06-D3(BJ), 0.43 eV (19%) in rev-vdW-DF2, 0.49 eV (21%) in RPBE. Of 8 differences over 0.3 eV between those cases, r²SCAN+rVV10 had the right sign in 8, and was off by 0.63 eV (39%) on average. Most of the references rest on desorption peaks with an assumed prefactor, and are uncertain by about 15%. The largest misses, on diamond, are each for one mechanism. RPBE has no dispersion term, so can put a state that dispersion binds, as it does a large adsorbed molecule, far too high. The methods' agreement is therefore also counted without it."], "members": [{"member": "Si", "note": "Its own record lists a doubt.", "r²SCAN+rVV10": 1.64, "HSE06-D3(BJ)": 1.71, "rev-vdW-DF2": 1.39, "RPBE": 1.45}, {"member": "Si₀.₅Ge₀.₅", "note": "Its own record lists a doubt.", "r²SCAN+rVV10": 1.42, "HSE06-D3(BJ)": 1.49, "rev-vdW-DF2": 1.19, "RPBE": 1.21}, {"member": "Si₀.₇₅Ge₀.₂₅", "r²SCAN+rVV10": 1.44, "HSE06-D3(BJ)": 1.5, "rev-vdW-DF2": 1.21, "RPBE": 1.24}], "agreement": {"margin": 0.03, "all methods but RPBE": {"on_each_member's_sign": {"agree": 3, "disagree": 0}, "on_each_pair's_order": {"agree": 2, "disagree": 0, "too_close_to_tell": 1}}, "all methods": {"on_each_member's_sign": {"agree": 3, "disagree": 0}, "on_each_pair's_order": {"agree": 2, "disagree": 0, "too_close_to_tell": 1}}, "HSE06-D3(BJ) against r²SCAN+rVV10": {"on_each_member's_sign": {"agree": 3, "disagree": 0}, "on_each_pair's_order": {"agree": 2, "disagree": 0, "too_close_to_tell": 1}, "mean_difference": 0.0667, "mean_absolute_difference_as_percent_of_the_mean_size": 4.4, "mean_absolute_difference_in_changes_between_members_as_percent_of_their_mean_size": 4.5}, "rev-vdW-DF2 against r²SCAN+rVV10": {"on_each_member's_sign": {"agree": 3, "disagree": 0}, "on_each_pair's_order": {"agree": 2, "disagree": 0, "too_close_to_tell": 1}, "mean_difference": -0.237, "mean_absolute_difference_as_percent_of_the_mean_size": 15.8, "mean_absolute_difference_in_changes_between_members_as_percent_of_their_mean_size": 9.1}, "RPBE against r²SCAN+rVV10": {"on_each_member's_sign": {"agree": 3, "disagree": 0}, "on_each_pair's_order": {"agree": 2, "disagree": 0, "too_close_to_tell": 1}, "mean_difference": -0.2, "mean_absolute_difference_as_percent_of_the_mean_size": 13.3, "mean_absolute_difference_in_changes_between_members_as_percent_of_their_mean_size": 9.1}}}, {"quantity": "the largest rise on the whole way from the reactants to the products, any desorption included, in eV", "methods_and_checks": ["Plane-wave PAW DFT on slabs in the DFT code, with no zero-point terms. A learned potential proposed the structures, r²SCAN+rVV10 converged them, and any other method is a single point on those. This sort of step missed our check against measurements. Against 6 measured barriers to the desorption of H₂ from Si, Ge and diamond, and of HCl and HBr from Ge, with zero-point terms added and the lowest of our mechanisms for each, r²SCAN+rVV10 was off by 0.33 eV on average (15% of their mean size), and too high in 4. On the same structures the error was 0.34 eV (15%) in HSE06-D3(BJ), 0.43 eV (19%) in rev-vdW-DF2, 0.49 eV (21%) in RPBE. Of 8 differences over 0.3 eV between those cases, r²SCAN+rVV10 had the right sign in 8, and was off by 0.63 eV (39%) on average. Most of the references rest on desorption peaks with an assumed prefactor, and are uncertain by about 15%. The largest misses, on diamond, are each for one mechanism. RPBE has no dispersion term, so can put a state that dispersion binds, as it does a large adsorbed molecule, far too high. The methods' agreement is therefore also counted without it."], "members": [{"member": "Si", "note": "Its own record lists a doubt.", "r²SCAN+rVV10": 1.64, "HSE06-D3(BJ)": 1.71, "rev-vdW-DF2": 1.39, "RPBE": 1.45}, {"member": "Si₀.₅Ge₀.₅", "note": "Its own record lists a doubt.", "r²SCAN+rVV10": 1.42, "HSE06-D3(BJ)": 1.49, "rev-vdW-DF2": 1.19, "RPBE": 1.21}, {"member": "Si₀.₇₅Ge₀.₂₅", "r²SCAN+rVV10": 1.44, "HSE06-D3(BJ)": 1.5, "rev-vdW-DF2": 1.21, "RPBE": 1.24}], "agreement": {"margin": 0.03, "all methods but RPBE": {"on_each_member's_sign": {"agree": 3, "disagree": 0}, "on_each_pair's_order": {"agree": 2, "disagree": 0, "too_close_to_tell": 1}}, "all methods": {"on_each_member's_sign": {"agree": 3, "disagree": 0}, "on_each_pair's_order": {"agree": 2, "disagree": 0, "too_close_to_tell": 1}}, "HSE06-D3(BJ) against r²SCAN+rVV10": {"on_each_member's_sign": {"agree": 3, "disagree": 0}, "on_each_pair's_order": {"agree": 2, "disagree": 0, "too_close_to_tell": 1}, "mean_difference": 0.0667, "mean_absolute_difference_as_percent_of_the_mean_size": 4.4, "mean_absolute_difference_in_changes_between_members_as_percent_of_their_mean_size": 4.5}, "rev-vdW-DF2 against r²SCAN+rVV10": {"on_each_member's_sign": {"agree": 3, "disagree": 0}, "on_each_pair's_order": {"agree": 2, "disagree": 0, "too_close_to_tell": 1}, "mean_difference": -0.237, "mean_absolute_difference_as_percent_of_the_mean_size": 15.8, "mean_absolute_difference_in_changes_between_members_as_percent_of_their_mean_size": 9.1}, "RPBE against r²SCAN+rVV10": {"on_each_member's_sign": {"agree": 3, "disagree": 0}, "on_each_pair's_order": {"agree": 2, "disagree": 0, "too_close_to_tell": 1}, "mean_difference": -0.2, "mean_absolute_difference_as_percent_of_the_mean_size": 13.3, "mean_absolute_difference_in_changes_between_members_as_percent_of_their_mean_size": 9.1}}}, {"quantity": "the reaction energy, in eV", "methods_and_checks": ["Plane-wave PAW DFT on slabs in the DFT code, with no zero-point terms. A learned potential proposed the structures, r²SCAN+rVV10 converged them, and any other method is a single point on those. This sort of step missed our check against measurements. Against 6 measured barriers to the desorption of H₂ from Si, Ge and diamond, and of HCl and HBr from Ge, with zero-point terms added and the lowest of our mechanisms for each, r²SCAN+rVV10 was off by 0.33 eV on average (15% of their mean size), and too high in 4. On the same structures the error was 0.34 eV (15%) in HSE06-D3(BJ), 0.43 eV (19%) in rev-vdW-DF2, 0.49 eV (21%) in RPBE. Of 8 differences over 0.3 eV between those cases, r²SCAN+rVV10 had the right sign in 8, and was off by 0.63 eV (39%) on average. Most of the references rest on desorption peaks with an assumed prefactor, and are uncertain by about 15%. The largest misses, on diamond, are each for one mechanism. RPBE has no dispersion term, so can put a state that dispersion binds, as it does a large adsorbed molecule, far too high. The methods' agreement is therefore also counted without it."], "members": [{"member": "Si", "note": "Its own record lists a doubt.", "r²SCAN+rVV10": 1.22, "HSE06-D3(BJ)": 1.14, "rev-vdW-DF2": 0.68, "RPBE": 0.53}, {"member": "Si₀.₅Ge₀.₅", "note": "Its own record lists a doubt.", "r²SCAN+rVV10": 1.0, "HSE06-D3(BJ)": 0.95, "rev-vdW-DF2": 0.64, "RPBE": 0.47}, {"member": "Si₀.₇₅Ge₀.₂₅", "r²SCAN+rVV10": 1.02, "HSE06-D3(BJ)": 0.96, "rev-vdW-DF2": 0.68, "RPBE": 0.5}], "agreement": {"margin": 0.03, "all methods but RPBE": {"on_each_member's_sign": {"agree": 3, "disagree": 0}, "on_each_pair's_order": {"agree": 1, "disagree": 0, "too_close_to_tell": 2}}, "all methods": {"on_each_member's_sign": {"agree": 3, "disagree": 0}, "on_each_pair's_order": {"agree": 1, "disagree": 0, "too_close_to_tell": 2}}, "HSE06-D3(BJ) against r²SCAN+rVV10": {"on_each_member's_sign": {"agree": 3, "disagree": 0}, "on_each_pair's_order": {"agree": 2, "disagree": 0, "too_close_to_tell": 1}, "mean_difference": -0.0633, "mean_absolute_difference_as_percent_of_the_mean_size": 5.9, "mean_absolute_difference_in_changes_between_members_as_percent_of_their_mean_size": 13.6}, "rev-vdW-DF2 against r²SCAN+rVV10": {"on_each_member's_sign": {"agree": 3, "disagree": 0}, "on_each_pair's_order": {"agree": 1, "disagree": 0, "too_close_to_tell": 2}, "mean_difference": -0.413, "mean_absolute_difference_as_percent_of_the_mean_size": 38.3, "mean_absolute_difference_in_changes_between_members_as_percent_of_their_mean_size": 90.9}, "RPBE against r²SCAN+rVV10": {"on_each_member's_sign": {"agree": 3, "disagree": 0}, "on_each_pair's_order": {"agree": 1, "disagree": 0, "too_close_to_tell": 2}, "mean_difference": -0.58, "mean_absolute_difference_as_percent_of_the_mean_size": 53.7, "mean_absolute_difference_in_changes_between_members_as_percent_of_their_mean_size": 77.3}}}]}